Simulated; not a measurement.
{"material": "amorphous SiO₂/largely crystalline HfO₂ with an oxide layer of 50% Gd and 50% Y", "family": "dipole layers between amorphous silica and largely crystalline hafnia", "design": {"dopant": "Y", "codopant": "Gd", "share": 50}, "added_cations_1e14_per_cm2": {"Gd": 3.63, "Y": 3.63}, "method": "Learned potentials made this structure. NEP89 quenched the two films, and PET-MAD relaxed them, and then, with every mass set to 25 u, melted the middle of the stack at 5000 K, held it at 3200 K for 4.5 ps, cooled it to 1400 K in 9 ps and then to 100 K, and relaxed it. r²SCAN in VASP at 420 eV (PAW, Γ point, dipole correction) then relaxed it for up to 12 steps, towards 0.12 eV/Å. Atoms tagged 0 stayed where the potentials put them, and those tagged 2 moved as one body. A threshold shift is the vacuum step of a blank, which is the same stack with a layer of HfO₂, less this stack's. The learned potential is poor for open 4f shells, so it melted Y in place of Gd, and only the DFT relaxation tells the two apart. There Gd is trivalent, with its 4f electrons held in the core, so their levels are left out of the gap. Our DFT code has no PAW file of Eu, Gd or Yb with 4f in the core, so VASP calculated these cells. The undoped ones are our DFT code's.", "check_against_measurements": "This method missed its check: for six elements, differences between mean shifts were 0.32 V off, where 0.25 was allowed and predicting no change gives 0.44. That supports a large change's direction, and not its size. The other quantities are unchecked. Measured with Gd alone, in other stacks: about −0.35 V from a cap of unknown dose, though +0.11 V without the gate's silicon overlayer (Caraveo-Frescas et al., Applied Physics Letters, 2012). Measured with Y alone, in other stacks: −0.14 V for 0.1 nm of its oxide, and −0.22 V for 0.7 nm (Zheng et al., IEEE Transactions on Electron Devices, 2022).", "limits": "There is no silicon channel, gate metal or fixed charge, and the layer was put at the interface by hand. The potentials have no explicit long-range electrostatics. PET-MAD's energies favour large dipoles more than r²SCAN's do, so it probably exaggerates differences between layers. The slab's free faces can set its gap. The melt's height is fixed by an assumed volume for each oxide, which the added thickness mostly repeats.", "note": "This is one small glass. Its step scatters from glass to glass by 0.6 to 1.2 V, depending on the layer, so only the mean of many is a prediction. A state's shares are of its weight inside VASP's PAW spheres, and another division would give other shares.", "zero_of_the_shifts": "The blank only adds HfO₂ to HfO₂, which should shift nothing, yet its vacuum step lies 0.26 ± 0.05 V from that of the stack with no layer, for an unknown cause. So the zero of these shifts is unsure by about that much, and those from the blank were mostly more negative than the measured ones.", "threshold_shift_of_all_cells_V": {"mean": -0.5, "standard_error": 0.072, "cells": 128, "mean_from_the_stack_with_no_layer": -0.236}, "r2SCAN": {"vacuum_step_hafnia_less_silica_eV": -0.005, "slab_gap_eV": 3.076, "highest_filled_state_shares": {"Si": 0.0, "O": 0.95, "Hf": 0.05, "Gd": 0.0, "Y": 0.0}, "lowest_empty_state_shares": {"Si": 0.49, "O": 0.5, "Hf": 0.0, "Gd": 0.01, "Y": 0.0}, "threshold_shift_V": -1.848, "largest_force_left_eV_per_angstrom": 0.388, "dopants": {"Gd": {"effective_coordination_number": 5.46, "oxygen_bond_angstrom": 2.299, "share_of_its_oxygens_on_Si": 0.52, "share_of_its_oxygens_on_Hf": 0.52}, "Y": {"effective_coordination_number": 5.36, "oxygen_bond_angstrom": 2.259, "share_of_its_oxygens_on_Si": 0.4, "share_of_its_oxygens_on_Hf": 0.65}}, "Si_O_Si_bridges": 41, "oxygens_on_one_Si": 13, "O_O_bonds": 0}, "structure_from_the_learned_potentials": {"cell_angstrom": [10.5, 10.5, 29.0], "elements": "Si Si Si O O O O O Si O O O O O O O O O Si O Si O O O Si O O O O O Si O Si O O Si Si O Si Si Si O O O Si O O O Si O O Si O Si Si O O O O O O O O Si O O O Si Si O Si Si Hf O O Hf Hf O Hf O O O O O O Hf O Hf O Hf Hf O O Hf Hf O O O O Hf O O Hf O O O O Hf Hf Hf O Hf O O O O O Hf O O O O O Hf O Hf Hf O Hf O O O Hf O Hf O O O O O Hf O O O Gd O O Gd O O Y Gd Y O O O O Gd Y O O O Y O", "tags": "10100011001001011011010010101011010110001111011001101101000110010101100012212221222112122222121212221112112111221111212111212122111122222121112111111111111111111111", "positions_angstrom": [[5.024, 9.433, 10.629], [5.356, 6.507, 5.765], [5.505, 1.626, 9.105], [4.18, 5.397, 5.604], [1.628, 4.806, 5.533], [1.114, 8.47, 7.699], [4.988, 2.604, 10.255], [3.036, 3.517, 11.637], [8.049, 5.33, 5.977], [6.78, 2.412, 8.43], [0.522, 2.689, 12.103], [6.089, 2.103, 5.913], [2.906, 4.525, 7.828], [3.44, 2.21, 16.232], [0.042, 10.028, 5.901], [8.287, 3.377, 12.106], [5.693, 4.287, 12.158], [6.75, 5.894, 5.172], [3.035, 5.581, 9.095], [5.695, 9.276, 12.072], [1.043, 8.726, 6.107], [5.396, 8.131, 9.713], [2.514, 9.02, 5.548], [9.442, 9.755, 8.233], [10.246, 2.869, 9.016], [4.476, 9.098, 7.451], [3.383, 9.435, 10.787], [7.927, 3.803, 6.486], [2.206, 1.201, 10.582], [8.487, 1.21, 6.682], [7.177, 4.263, 12.954], [1.184, 3.329, 9.641], [0.017, 8.71, 8.857], [7.772, 5.707, 13.266], [3.513, 2.834, 5.892], [1.771, 2.693, 11.026], [9.422, 2.27, 11.795], [0.571, 7.324, 5.447], [4.574, 1.642, 6.265], [4.758, 7.742, 8.285], [2.438, 3.522, 15.927], [9.182, 1.009, 12.801], [5.685, 0.211, 9.876], [6.122, 0.37, 14.228], [0.358, 5.767, 5.886], [9.463, 1.979, 10.166], [0.755, 9.355, 10.167], [5.62, 6.753, 7.348], [9.351, 6.058, 8.412], [1.858, 5.957, 10.244], [9.34, 4.344, 8.994], [4.083, 9.208, 5.871], [4.296, 5.112, 10.009], [1.774, 6.612, 11.73], [9.804, 0.37, 7.105], [9.676, 7.354, 9.313], [4.896, 7.964, 5.146], [0.142, 5.61, 7.506], [4.504, 1.344, 7.869], [7.67, 8.714, 13.718], [0.431, 7.294, 12.152], [0.369, 1.413, 7.809], [4.37, 0.25, 5.447], [4.549, 3.907, 11.073], [9.456, 5.36, 5.15], [2.991, 6.554, 12.704], [3.315, 7.041, 8.452], [1.946, 10.17, 11.028], [6.16, 9.365, 13.633], [8.207, 6.273, 7.298], [3.06, 4.377, 6.205], [7.349, 2.369, 6.894], [6.284, 7.437, 18.572], [9.839, 5.075, 23.798], [6.342, 7.882, 23.853], [8.079, 9.94, 19.729], [1.092, 9.033, 23.422], [9.841, 10.325, 23.799], [8.089, 3.782, 23.427], [6.31, 6.172, 20.198], [1.091, 7.563, 22.032], [1.089, 5.039, 21.84], [2.839, 5.075, 23.793], [3.509, 4.681, 15.466], [9.816, 0.965, 20.108], [2.841, 1.199, 22.323], [4.764, 3.431, 18.183], [8.092, 9.032, 23.426], [6.337, 2.632, 23.854], [6.34, 1.196, 22.329], [1.09, 3.783, 23.421], [8.088, 2.312, 22.04], [6.216, 1.84, 16.472], [2.841, 6.449, 22.323], [8.148, 4.724, 19.629], [4.599, 10.288, 21.841], [6.308, 0.865, 20.186], [2.841, 7.885, 23.849], [4.596, 5.039, 21.842], [4.591, 3.783, 23.424], [2.822, 3.654, 19.889], [2.93, 6.2, 20.181], [1.02, 10.163, 19.676], [8.091, 7.562, 22.037], [4.529, 0.824, 18.219], [7.854, 6.041, 18.134], [8.09, 5.036, 21.843], [2.915, 7.398, 18.361], [1.033, 8.666, 15.932], [2.929, 2.217, 18.451], [4.593, 7.563, 22.035], [9.838, 1.197, 22.326], [2.765, 8.897, 19.754], [1.84, 3.719, 17.447], [1.13, 1.182, 18.255], [6.257, 8.839, 20.051], [8.09, 10.287, 21.844], [6.398, 2.106, 18.568], [6.34, 5.073, 23.8], [1.205, 6.294, 18.291], [4.58, 6.144, 18.213], [7.844, 8.632, 18.085], [1.089, 10.288, 21.839], [9.692, 2.024, 18.123], [9.844, 7.884, 23.85], [4.536, 9.977, 19.741], [4.594, 9.033, 23.424], [1.088, 2.312, 22.032], [1.146, 4.902, 19.692], [8.062, 0.796, 18.234], [7.978, 3.323, 18.04], [9.806, 6.05, 20.184], [6.342, 6.446, 22.327], [4.591, 2.314, 22.034], [9.84, 6.448, 22.325], [6.341, 10.323, 23.802], [2.842, 10.326, 23.792], [10.068, 3.67, 19.335], [2.838, 2.635, 23.847], [4.67, 8.715, 17.964], [4.638, 4.792, 19.764], [2.858, 0.918, 20.181], [9.841, 2.634, 23.851], [9.85, 8.948, 19.887], [5.481, 3.989, 16.112], [5.091, 8.657, 14.627], [10.293, 9.647, 14.636], [4.468, 0.153, 16.024], [5.996, 6.084, 15.624], [2.311, 10.26, 15.47], [0.859, 1.134, 14.466], [9.792, 9.195, 12.692], [9.722, 7.384, 18.307], [2.656, 7.488, 16.208], [6.912, 3.457, 14.357], [9.717, 1.715, 16.087], [6.414, 3.636, 20.019], [4.026, 6.723, 14.734], [7.922, 6.892, 15.041], [9.899, 7.362, 16.031], [1.322, 10.208, 12.5], [0.984, 8.967, 17.863], [7.796, 1.562, 15.022], [1.412, 3.166, 14.784]]}, "structure_after_r2SCAN": {"cell_angstrom": [10.5, 10.5, 29.0], "elements": "Si Si Si O O O O O Si O O O O O O O O O Si O Si O O O Si O O O O O Si O Si O O Si Si O Si Si Si O O O Si O O O Si O O Si O Si Si O O O O O O O O Si O O O Si Si O Si Si Hf O O Hf Hf O Hf O O O O O O Hf O Hf O Hf Hf O O Hf Hf O O O O Hf O O Hf O O O O Hf Hf Hf O Hf O O O O O Hf O O O O O Hf O Hf Hf O Hf O O O Hf O Hf O O O O O Hf O O O Gd O O Gd O O Y Gd Y O O O O Gd Y O O O Y O", "tags": "10100011001001011011010010101011010110001111011001101101000110010101100012212221222112122222121212221112112111221111212111212122111122222121112111111111111111111111", "positions_angstrom": [[5.066, 9.398, 10.53], [5.356, 6.507, 5.765], [5.514, 1.612, 9.103], [4.18, 5.397, 5.604], [1.628, 4.806, 5.533], [1.114, 8.47, 7.699], [4.936, 2.55, 10.248], [2.931, 3.468, 11.601], [8.049, 5.33, 5.977], [6.78, 2.412, 8.43], [0.355, 2.681, 11.973], [6.089, 2.103, 5.913], [2.906, 4.525, 7.828], [3.257, 1.156, 15.944], [0.042, 10.028, 5.901], [8.152, 3.225, 11.932], [5.534, 4.105, 12.268], [6.75, 5.894, 5.172], [3.058, 5.56, 9.083], [5.713, 9.025, 11.92], [1.043, 8.726, 6.107], [5.477, 8.1, 9.645], [2.514, 9.02, 5.548], [9.442, 9.755, 8.233], [10.231, 2.854, 8.966], [4.476, 9.098, 7.451], [3.434, 9.451, 10.644], [7.927, 3.803, 6.486], [2.125, 1.162, 10.561], [8.487, 1.21, 6.682], [7.1, 4.002, 12.923], [1.166, 3.29, 9.58], [0.017, 8.71, 8.857], [7.528, 5.488, 13.276], [3.513, 2.834, 5.892], [1.66, 2.648, 11.001], [9.324, 2.127, 11.662], [0.571, 7.324, 5.447], [4.574, 1.642, 6.265], [4.758, 7.742, 8.285], [2.723, 2.748, 15.689], [9.073, 0.787, 12.547], [5.762, 0.194, 9.851], [6.232, -0.181, 14.054], [0.358, 5.767, 5.886], [9.391, 1.918, 10.017], [0.76, 9.301, 10.195], [5.62, 6.753, 7.348], [9.351, 6.058, 8.412], [1.84, 5.874, 10.169], [9.33, 4.354, 8.98], [4.083, 9.208, 5.871], [4.291, 5.057, 10.024], [1.823, 6.359, 11.708], [9.804, 0.37, 7.105], [9.671, 7.36, 9.305], [4.896, 7.964, 5.146], [0.142, 5.61, 7.506], [4.504, 1.344, 7.869], [7.905, 8.394, 13.345], [0.518, 7.053, 12.189], [0.369, 1.413, 7.809], [4.37, 0.25, 5.447], [4.455, 3.824, 11.086], [9.456, 5.36, 5.15], [3.08, 6.205, 12.609], [3.315, 7.041, 8.452], [1.998, 10.13, 11.013], [6.357, 8.878, 13.365], [8.207, 6.273, 7.298], [3.06, 4.377, 6.205], [7.349, 2.369, 6.894], [6.333, 6.355, 18.046], [9.891, 3.957, 23.393], [6.394, 6.764, 23.448], [8.108, 8.863, 19.306], [1.144, 7.915, 23.017], [9.893, 9.207, 23.394], [8.142, 2.664, 23.022], [6.366, 5.108, 19.776], [1.143, 6.445, 21.626], [1.141, 3.921, 21.435], [2.892, 3.957, 23.388], [3.983, 3.733, 15.313], [9.88, -0.117, 19.726], [2.893, 0.081, 21.918], [4.766, 2.369, 17.902], [8.145, 7.914, 23.021], [6.39, 1.514, 23.449], [6.392, 0.078, 21.924], [1.142, 2.665, 23.016], [8.14, 1.193, 21.635], [6.273, 1.139, 16.195], [2.894, 5.331, 21.918], [8.204, 3.697, 19.302], [4.651, 9.17, 21.436], [6.367, -0.237, 19.821], [2.894, 6.767, 23.444], [4.648, 3.921, 21.437], [4.643, 2.665, 23.019], [2.851, 2.563, 19.62], [2.983, 5.121, 19.776], [1.092, 9.096, 19.267], [8.143, 6.444, 21.632], [4.626, -0.186, 17.905], [7.907, 4.93, 17.756], [8.142, 3.918, 21.438], [2.956, 6.363, 17.991], [1.193, 7.696, 15.538], [2.985, 1.187, 18.151], [4.645, 6.445, 21.63], [9.89, 0.079, 21.921], [2.818, 7.825, 19.415], [2.074, 2.884, 17.218], [1.17, 0.171, 17.837], [6.363, 7.774, 19.548], [8.142, 9.169, 21.439], [6.429, 1.077, 18.262], [6.392, 3.955, 23.395], [1.247, 5.287, 17.926], [4.633, 5.032, 17.842], [7.892, 7.57, 17.477], [1.141, 9.17, 21.434], [9.714, 1.008, 17.868], [9.896, 6.766, 23.444], [4.609, 8.877, 19.356], [4.646, 7.915, 23.019], [1.14, 1.194, 21.627], [1.237, 3.847, 19.287], [8.081, -0.232, 17.864], [8.018, 2.314, 17.728], [9.851, 4.995, 19.791], [6.394, 5.328, 21.922], [4.643, 1.195, 21.629], [9.892, 5.33, 21.92], [6.393, 9.205, 23.397], [2.894, 9.207, 23.387], [10.14, 2.625, 19.002], [2.891, 1.517, 23.442], [4.671, 7.652, 17.619], [4.658, 3.731, 19.426], [2.889, -0.174, 19.776], [9.893, 1.516, 23.446], [9.882, 7.906, 19.398], [5.99, 3.504, 16.282], [5.52, 7.895, 14.358], [10.47, 9.038, 14.535], [4.653, -0.674, 15.723], [6.202, 5.737, 15.861], [2.602, 9.156, 15.198], [1.261, 0.409, 14.772], [9.928, 9.005, 12.519], [9.806, 6.32, 17.889], [2.746, 6.397, 15.847], [7.019, 3.072, 14.266], [9.803, 1.002, 15.85], [6.46, 2.578, 19.672], [4.341, 5.918, 14.5], [7.95, 6.755, 14.98], [10.003, 6.534, 15.644], [1.49, 10.077, 12.522], [1.162, 7.922, 17.477], [7.9, 1.079, 14.747], [1.67, 2.547, 14.52]]}, "run_times": ["melt and quench of 2 cells with the learned potential PET-MAD, 64 runs (164 atoms): 1,919 to 4,267 s each on 4 vCPUs (AMD EPYC, Intel Xeon).", "r²SCAN relaxation in VASP, 128 runs (164 atoms): 941 to 3,904 s each on 16 vCPUs (AMD EPYC, Intel Xeon).", "HSE06 single point in VASP, 4 runs (164 atoms): 1,253 to 2,311 s each on 16 vCPUs (AMD EPYC, Intel Xeon)."]}